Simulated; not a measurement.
{"formula": "BaPtNpO6", "space_group": "P312", "property": "band gap", "method": {"name": "HSE06, without phonons or spin–orbit coupling", "program": "dft", "known_error": "We have no test on such magnets, and in our tests on four magnetic dioxides of actinides HSE06 missed the measured gap by 0.3 eV on average."}, "notes": ["The least direct gap is taken within one spin.", "HSE06's band edges were sought on its k-mesh, at points where the ground state's bands lie at or near their edges, and where its own levels pointed to a narrower gap. So a place that symmetry doesn't fix is usually taken from those bands, and is only rough.", "Spin–orbit coupling, which is left out, splits a partly filled f shell, and may change this gap markedly.", "Coordinates of k are in the reciprocal axes of the conventional cell.", "The remaining notes are on the crystal's structure and ground state.", "A partly filled 5f shell has several states in r²SCAN, and a calculation can end in one that is up to 0.1 eV per atom above the lowest, with another gap and another ranking of the magnetic orders.", "The ground state's moments on neptunium are the spins alone, without the orbital moments that spin–orbit coupling brings. The real moments on neptunium, and their order, may be quite different, or they may vanish.", "r²SCAN puts the filled 5f levels of neptunium too high and the empty ones too low, so the real gap may be much wider than r²SCAN's, as it was by 1.5 to 2 eV in our tests of three dioxides.", "r²SCAN can choose the wrong magnetic order, or give one to a crystal that really has none."], "caution": "The crystal's structure or ground state is in some doubt; see the notes after the results.", "values": {"band_gap_eV": 2.96, "gap_type": "indirect, but nearly direct", "valence_top_at": "near k = (0, 0, 0.38)", "conduction_bottom_at": "M", "least_direct_gap_eV": 2.98, "least_direct_gap_at": "near k = (0, 0, 0.38)", "band_gap_with_spin_orbit_eV": null}, "structure": {"cell": {"a": 5.332, "c": 5.977}, "sites": [["Ba", "1a", 0, 0, 0], ["Pt", "1d", "1/3", "2/3", 0.5], ["Np", "1f", "2/3", "1/3", 0.5], ["O", "6l", 0.0081, 0.3668, 0.691]], "relaxed_in": "r²SCAN", "starting_structure": "a calculated one from the Alexandria database"}, "ground_state": {"method": "r²SCAN", "program": "dft", "energy_above_hull_meV_per_atom": 72, "band_gap_eV": 1.77, "band_gap_with_spin_orbit_eV": 1.62, "magnetic_order": "ferromagnetic", "kind_of_order_is_decided_in_this_method": false}, "notes_on_the_results": {"notes": ["Both edges belong to the majority spin.", "HSE06 with spin–orbit coupling isn't set up here for magnets. The change that the coupling makes in r²SCAN would leave a gap of 2.81 eV, but what it does to this partly filled shell there needn't hold in HSE06.", "The remaining notes are on the crystal's structure and ground state.", "The magnetic order is undecided, since the lowest states are too close to rank with confidence."]}, "run_times": {"this_property": ["HSE06 single point with band energies, 2 runs (9 atoms, 4×4×4 k-mesh, bands at 3 k-points, spin-polarised): 73 s to 2.1 min each on 16 vCPUs (Intel Xeon).", "PBEsol+U single point, 2 runs (9 atoms, 3×3×3 k-mesh, spin-polarised): 9 to 31 s each on 4 vCPUs (Intel Xeon).", "PBEsol+U search for the lowest filling of the orbitals (9 atoms, 3×3×3 k-mesh, spin-polarised, light settings): 16 s on 4 vCPUs (AMD EPYC).", "Together these used 57 vCPU-minutes."]}}